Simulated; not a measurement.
{"formula": "Sc3RhPd2Ga3", "space_group": "P-62m", "property": "electric field gradients and quadrupole couplings", "method": {"name": "r²SCAN", "program": "our DFT code", "known_error": "In our tests on 74 crystals, 83 quadrupole couplings of various elements lay typically 10% from the measured ones, and within 25% four times in five, though small ones can be far off."}, "notes": ["The gradients are for atoms at rest. Vzz is the tensor's principal value of largest size. A coupling is the size of eQVzz/h, for the isotope's tabulated quadrupole moment Q (Stone, IAEA, INDC(NDS)-0833, 2021).", "The gradient at Pd is what is left of large parts that cancel. In our repeats of gradients over 0.3 × 10²¹ V/m² that passed our other checks, our DFT code's and VASP's sizes differed by over a quarter at 3 of 36 sites of Pd and 12 of 55 of Pt."], "caution": "Some of these results are doubtful; see the notes after them.", "values": {"sites": {"Sc": {"Vzz_1e21_V_per_m2": -0.6, "asymmetry": 0.03, "isotope": "45Sc", "quadrupole_coupling_size_MHz": 3.2, "highest_NQR_line_MHz": 0.686}, "Rh": {"Vzz_1e21_V_per_m2": 8.27, "asymmetry": 0.0}, "Pd": {"Vzz_1e21_V_per_m2": 16.4, "asymmetry": 0.0, "isotope": "105Pd", "quadrupole_coupling_size_MHz": 261, "highest_NQR_line_MHz": 78.3}, "Ga": {"Vzz_1e21_V_per_m2": 5.23, "asymmetry": 0.16, "Vzz_axis": "along c", "isotope": "69Ga", "quadrupole_coupling_size_MHz": 21.6, "highest_NQR_line_MHz": 10.9}}}, "structure": {"cell": {"a": 7.314, "c": 3.286}, "sites": [["Sc", "3f", 0.3872, 0, 0], ["Rh", "1a", 0, 0, 0], ["Pd", "2d", "1/3", "2/3", 0.5], ["Ga", "3g", 0.724, 0, 0.5]], "relaxed_in": "r²SCAN", "starting_structure": "a calculated one from the Open Quantum Materials Database"}, "ground_state": {"method": "r²SCAN", "program": "our DFT code", "energy_above_hull_meV_per_atom": 10, "magnetic_order": "none"}, "notes_on_the_results": {"notes": ["By Löwdin's projections, Ga's p orbital along the axis of Vzz holds 0.75 electrons, and the two across it 0.90 each on average. These counts move charge from anions to cations, so they compare only between sites with like neighbours, and to about 0.03 electron. In our tests an imbalance of under 0.2 electron followed the gradient poorly.", "At Sc, Rh and Pd, a coarser mesh of k-points may change the gradient by up to a quarter, or by 0.04 × 10²¹ V/m² where it is small."]}, "run_times": {"this_property": ["Our DFT code, r²SCAN single point with electric field gradients (9 atoms, 3,025 k-points): 21 s on 16 vCPUs (AMD EPYC).", "Our DFT code, r²SCAN single point with electric field gradients (9 atoms, 1,539 k-points): 40 s on 4 vCPUs (AMD EPYC).", "Our DFT code, r²SCAN single point (9 atoms, 735 k-points): 29 s on 4 vCPUs (AMD EPYC).", "Together these used 10 vCPU-minutes."]}}